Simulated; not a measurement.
{"formula": "Pb2MnO4", "space_group": "P-42_1c", "property": "the band gap in LAK, TASK, mTASK or HLE17, semilocal stand-ins for a hybrid", "method": {"name": "a meta-GGA made for gaps, starting from the crystal as relaxed in r²SCAN+U (U = 1.7 eV on Mn)", "program": "VASP 6.6.1", "settings": {"functional": "TASK"}, "run_in": "TASK", "in_general": "Each meta-GGA is self-consistent on the ground state's structure and magnetic order, without spin–orbit coupling. Against measured gaps, our mean signed errors for s–p semiconductors and for insulators over 4.5 eV were: TASK +0.1 and −0.5 eV, mTASK +0.4 and +0.5, LAK −0.2 and −2.4, HLE17 −0.3 and −1.7, and r²SCAN −0.6 and −2.5. All were low for oxides with empty d shells, and TASK averaged −0.7 in oxides and fluorides. VASP gives the levels, and our own scripts find the band edges. Any check in GPAW calls Libxc through a wrapper of our own for LAK and HLE17, and makes some of its PAW files afresh.", "caveats": ["With Tl, Pb or Bi, TASK's gaps lay 0.9 eV over the measured ones on average in our 15 tests, partly for want of spin–orbit coupling."]}, "notes": ["With Tl, Pb or Bi, TASK's gaps lay 0.9 eV over the measured ones on average in our 15 tests, partly for want of spin–orbit coupling."], "values": {"band_gap_in_TASK_in_eV": 1.54, "excess_of_the_least_direct_gap_over_the_band_gap_in_TASK_in_eV": 0.05}, "structure": {"cell": {"a": 12.909, "c": 5.135}, "sites": [["Pb", "8e", 0.0015, 0.3292, 0.2052], ["Pb", "8e", 0.0771, 0.124, 0.7551], ["Mn", "8e", 0.1969, 0.7735, 0.7629], ["O", "8e", 0.0614, 0.7746, 0.9006], ["O", "8e", 0.0862, 0.1889, 0.3444], ["O", "8e", 0.1443, 0.7228, 0.4357], ["O", "8e", 0.1733, 0.2579, 0.9227]], "relaxed_in": "r²SCAN+U (U = 1.7 eV on Mn)", "starting_structure": "a measured one from the Crystallography Open Database"}, "notes_on_the_results": {"notes": ["Band gap in TASK, by VASP, on the structure and in the magnetic order that r²SCAN+U gave: 1.54 eV, indirect. The least direct gap is 1.59 eV. That is in the zone of the magnetic cell, which is twice as large as the crystal's primitive cell and folds its bands.", "Band gap in r²SCAN+U itself, by our DFT code in the ground state: 1.68 eV, indirect.", "Moments within atomic spheres in TASK: Mn 2.79 μB (r²SCAN+U has 2.61)."]}, "run_times": {"this_calculation": ["VASP, TASK ground state and band-edge search, including its r²SCAN start (112 atoms, 6 k-points, spin-polarised): 18 h on 60 vCPUs (AMD EPYC)."]}}